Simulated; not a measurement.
{"molecule": "BMe(NH2)", "what": "The cross section and rate for the ionisation of amido(methyl)boron by electrons, with its polarisability, in the gas", "formula": "CH5BN", "ligands": {"Me": "methyl", "NH2": "amido"}, "about": "Each species is calculated as one molecule in vacuum, in its lowest form found. Molecules are chosen to fill series, and some have never been made.", "series": ["The ions of MMe(NH2), in the gas", "The ions of B(NH2)X, in the gas", "The ions of BMeX, in the gas", "The ions of BMeₙ(NH2), in the gas", "The ions of BMe₂₋ₙ(NH2)ₙ, in the gas", "The ions of BMe(NH2)ₙ, in the gas"], "method": {"structure": "The lowest form found of the neutral, a doublet, from starts that the learned potential OrbMol-v2 proposed. It was relaxed in ωB97X-D3(BJ), in PySCF.", "cross_section": "The binary-encounter-Bethe (BEB) model of Kim and Rudd (Phys. Rev. A 50, 3954), a formula with no fitted constant, on the binding and kinetic energies of Hartree–Fock orbitals from PySCF 2.15.1. Those are in def2-TZVP. The level with the largest share (100%) of the orbital that ωB97X-D3(BJ)'s ion lacks is moved to ωB97M-V's vertical ionisation energy, as is any that lies above that, and the others keep Hartree–Fock's energies, which are often too deep. The rates depend strongly on those levels, so they're rougher than the peak. It's the total over all the ions that a collision gives, but leaves out excitation followed by autoionisation. Orbitals of like energies are listed together.", "on_G₀W₀'s_levels": "The same sum, on ωB97X-D3(BJ)'s orbitals in that basis, with their binding energies from PySCF's G₀W₀ (density-fitted, by analytic continuation), and with no level moved. Each estimates a band of the photoelectron spectrum, without spin–orbit coupling, though beyond about 20 eV a real band often breaks up into satellites. Levels that DFT puts deeper than 40 eV only keep DFT's energies, and are marked so. A level's make-up is Löwdin's, in the free atoms' orbitals. Each spin has levels of its own, which only roughly stand for the ion's multiplets.", "dipole_and_polarisability": "ωB97M-V without its VV10 term, in PySCF, with all electrons in x2c-TZVPPall and diffuse functions. The polarisability is the electronic part alone, from the dipole in small static fields."}, "checks_against_measurements": ["On 13 measured peak cross sections of main-group molecules (etchants, CO2 and halides of Si, Ga, Ge and Sn), BEB on Hartree–Fock's levels is off by a mean of 1.54 Å² (20.6%), and it misses the limits that were set beforehand (20% in values, 50% in their differences, and 85% of those with the right sign). Its mean signed error is -9.8%, and its largest is 3.71 Å². Its differences between related molecules are 38% off, and 10 of the 11 that are clearly not zero have the right sign. On those 13, BEB on G₀W₀'s levels is off by 22.7%, and misses the limits too. On 7 more (alcohols, oxides of nitrogen and C2H2), which are too few to judge, the two are off by 12.5% and 20.6%, or 16.1% and 19.5% with a rough value for SiMe4.", "The rates, and the cross sections away from the peak, aren't checked.", "On 240 measured photoelectron bands up to 20 eV, of 50 small closed-shell molecules with no metal (matched in order), G₀W₀ is off by a mean of 0.24 eV (1.6%) and at most 1.0 eV, which passes the limit of 3% that was set beforehand. On 58 measured first bands of closed shells, many with heavy atoms, G₀W₀ is off by a mean of 0.15 eV (1.3%) and at most 0.5 eV, which passes the limit of 3% that was set beforehand. Radicals' aren't checked.", "On 16 measured polarisabilities (of hydrides, halides, three metallocenes and OsO4), ωB97M-V is off by a mean of 0.31 Å³ (3.6%), which passes the limit of 6% that was set beforehand, as do its trends. It had no case like this one, so this counts as unchecked."], "vertical_ionisation_energy_eV": {"ωB97M-V": 7.29, "PBE0-D3(BJ)": 7.54, "r²SCAN-D4": 7.58, "B2GP-PLYP-D3(BJ)": 7.43, "CCSD(T)": 7.45}, "Hartree–Fock_orbitals_[binding_eV,kinetic_eV,electrons]": [[8.3, 25.5, 1, "moved to the ionisation energy"], [11.9, 38.2, 2], [13.4, 33.7, 1], [13.9, 33.6, 1], [14.8, 25.4, 3], [15.1, 26.0, 1], [18.4, 38.5, 2], [18.6, 34.3, 1], [19.0, 40.5, 1], [25.5, 33.7, 2], [31.6, 50.9, 2], [206.6, 296.7, 2], [304.6, 435.8, 2], [423.3, 601.8, 2]], "BEB_cross_section_Å²": {"8 eV": 0.115, "10 eV": 0.442, "12 eV": 0.731, "15 eV": 1.39, "20 eV": 2.98, "30 eV": 5.35, "50 eV": 7.26, "70 eV": 7.63, "100 eV": 7.37, "200 eV": 5.79, "500 eV": 3.37, "1000 eV": 2.04}, "its_peak": {"eV": 72, "Å²": 7.63}, "BEB_rate_coefficient_for_Maxwellian_electrons_m³_per_s": {"kT = 2 eV": {"value": 4.7e-16, "with_the_methods'_highest_and_lowest_ionisation_energies": [4e-16, 4.7e-16]}, "kT = 3 eV": {"value": 2.5e-15, "with_the_methods'_highest_and_lowest_ionisation_energies": [2.2e-15, 2.5e-15]}, "kT = 5 eV": {"value": 1.2e-14, "with_the_methods'_highest_and_lowest_ionisation_energies": [1.2e-14, 1.2e-14]}, "kT = 10 eV": {"value": 5.6e-14, "with_the_methods'_highest_and_lowest_ionisation_energies": [5.5e-14, 5.6e-14]}}, "on_G₀W₀'s_levels": {"G₀W₀_levels_[binding_eV,kinetic_eV,electrons,make-up]": [[7.6, 25.7, 1, "58% B 2p"], [11.2, 39.0, 2, "81% N 2p"], [12.7, 34.6, 1, "56% C 2p"], [13.0, 34.6, 1, "54% C 2p"], [14.2, 25.9, 3, "57% C 2p, 34% H 1s"], [14.4, 26.5, 1, "56% C 2p, 32% H 1s"], [17.3, 39.1, 2, "64% N 2p, 21% H 1s"], [17.6, 35.8, 1, "64% N 2p, 27% H 1s"], [17.6, 41.2, 1, "61% N 2p"], [22.6, 34.5, 2, "49% C 2s, 34% H 1s"], [27.6, 51.7, 2, "60% N 2s, 23% H 1s"], [186.2, 296.2, 2, "99% B 1s", "DFT's"], [278.7, 435.4, 2, "99% C 1s", "DFT's"], [392.1, 601.3, 2, "100% N 1s", "DFT's"]], "BEB_cross_section_Å²": {"8 eV": 0.0569, "10 eV": 0.355, "12 eV": 0.683, "15 eV": 1.5, "20 eV": 3.27, "30 eV": 5.83, "50 eV": 7.84, "70 eV": 8.19, "100 eV": 7.89, "200 eV": 6.17, "500 eV": 3.59, "1000 eV": 2.16}, "its_peak": {"eV": 70, "Å²": 8.2}, "BEB_rate_coefficient_for_Maxwellian_electrons_m³_per_s": {"kT = 2 eV": 4.2e-16, "kT = 3 eV": 2.4e-15, "kT = 5 eV": 1.3e-14, "kT = 10 eV": 6.1e-14}, "agreement": "Its first level, at 7.60 eV, is 4% above ωB97M-V's vertical ionisation energy. Its peak is 7% above that on Hartree–Fock's levels, and its rate at kT = 3 eV is 3% below theirs."}, "in_ωB97M-V": {"dipole_moment_D": 1.8, "mean_polarisability_Å³": 6.56}, "atoms_in_ωB97X-D3(BJ)_Å": "B 0.000 0.000 0.000; C 1.019 0.793 0.888; H 0.664 1.812 1.065; H 1.117 0.326 1.873; H 2.020 0.852 0.438; N 0.251 -0.590 -1.229; H -0.444 -1.089 -1.758; H 1.156 -0.558 -1.680", "run_times": ["ωB97X-D3(BJ) relaxations of a neutral species, with its vibrations, and its single points in four functionals and with spin–orbit coupling, and its ions at that structure, its Hartree–Fock orbitals and its dipole in small fields, in PySCF (8 atoms): 317 s on 4 vCPUs (AMD EPYC).", "ωB97X-D3(BJ) single points of a neutral and its cation, with the neutral's Hartree–Fock orbitals and G0W0 levels, in PySCF (8 atoms): 17 s on 4 vCPUs (AMD EPYC)."]}